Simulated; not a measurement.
{"formula": "FeS2", "space_group": "Pnnm", "property": "electric field gradients and quadrupole couplings", "method": {"name": "r²SCAN", "program": "dft", "known_error": "In our tests on 74 crystals, 83 quadrupole couplings of various elements lay typically 10% from the measured ones, and within 25% four times in five, though small ones can be far off."}, "notes": ["The gradients are for atoms at rest. Vzz is the tensor's principal value of largest size. A coupling is the size of eQVzz/h, for the isotope's tabulated quadrupole moment Q (Stone, IAEA, INDC(NDS)-0833, 2021).", "The remaining notes are on the crystal's structure and ground state.", "The gap in r²SCAN is typically 20 to 30% too narrow, by our tests."], "caution": "Some of these results are doubtful; see the notes after them.", "structure": {"cell": {"a": 4.431, "b": 5.4, "c": 3.379}, "sites": [["Fe", "2a", 0, 0, 0], ["S", "4g", 0.201, 0.3778, 0]], "relaxed_in": "r²SCAN", "starting_structure": "a measured one from the Crystallography Open Database"}, "values": {"sites": {"Fe": {"Vzz_1e21_V_per_m2": -2.54, "asymmetry": 0.81}, "S": {"Vzz_1e21_V_per_m2": 16.1, "asymmetry": 0.21, "Vzz_axis": "towards a neighbouring S", "isotope": "33S", "quadrupole_coupling_size_MHz": 27.0, "highest_NQR_line_MHz": 13.6}}}, "ground_state": {"method": "r²SCAN", "program": "dft", "energy_above_hull_meV_per_atom": 0, "magnetic_order": "none"}, "notes_on_the_results": {"notes": ["By Löwdin's projections, S's p orbital along the axis of Vzz holds 1.19 electrons, and the two across it 1.57 each on average. These counts move charge from anions to cations, so they compare only between sites with like neighbours, and to about 0.03 electron. They can explain a change of tens of percent in a gradient, but no smaller one.", "Where the asymmetry is near 1, Vzz's sign and axis say little."]}, "run_times": {"this_property": ["r²SCAN single point with electric field gradients (6 atoms, 480 k-points): 6 s on 4 vCPUs (Intel Xeon).", "r²SCAN single point (6 atoms, 480 k-points): 6 s on 4 vCPUs (AMD EPYC).", "Together these used 48 vCPU-seconds."]}}